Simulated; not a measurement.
{"formula": "Sc3CuGa3", "space_group": "C2/m", "property": "optical response and colour of a metal", "method": {"name": "r²SCAN", "program": "dft", "known_error": "In our tests on 21 metals, its reflectance near 633 nm missed the measured one by 4 percentage points in the median, but by 19 to 28 in copper, TiN and AuAl₂, and in an earlier test by 38 in VN."}, "notes": ["The spectrum is that of independent particles, without local fields or spin–orbit coupling. The free electrons' damping isn't calculated, but taken as 0.1 eV. The transitions between bands are smeared by 0.1 eV, and their lifetimes, which would smooth peaks and dips, are left out.", "A reflectance is a flat surface's at normal incidence, and the colour is that of its mirror reflection in daylight. They and ε are means over polarisations. The film is free-standing and has that mean ε, and the sunlight is AM1.5G. The sphere is far smaller than the wavelength, and a value for a range is a mean over photon energy.", "The lowest plasmon is taken as the first energy at which ε₁ rises through zero with an ε₂ under 2, or under 5 if that zero is sharp. The strongest peak of energy loss can lie far higher. Over 8 eV ε₁ often grazes zero, so the plasmon can be many eV wide, and another zero could have counted. Its energy hasn't been tested against measurement."], "structure": {"cell": {"a": 10.003, "b": 4.116, "c": 13.31, "beta": 109.62}, "sites": [["Sc", "4i", 0.0359, 0, 0.3832], ["Sc", "4i", 0.1008, 0, 0.9218], ["Sc", "4i", 0.2364, 0, 0.2266], ["Cu", "4i", 0.2557, 0, 0.6074], ["Ga", "4i", 0.365, 0, 0.4542], ["Ga", "4i", 0.3845, 0, 0.9244], ["Ga", "4i", 0.4733, 0, 0.7659]], "relaxed_in": "r²SCAN", "starting_structure": "a calculated one from the Alexandria database"}, "values": {"unscreened_plasma_energy_of_free_electrons_eV": 2.59, "least_unscreened_plasma_energy_over_polarisations_eV": 2.02, "polarisation_of_plasmon_and_onset": "in the direction in which the crystal conducts best", "lowest_plasmon_eV": 14.17, "interband_onset_eV": null, "reflectance_percent": {"450 nm": 42, "550 nm": 48, "633 nm": 50, "650 nm": 51}, "permittivity_at_633_nm": {"ε1": -1.8, "ε2": 14}, "interband_ε2": {"0.5 eV": 49, "0.75 eV": 52, "1 eV": 40, "1.25 eV": 29, "1.5 eV": 23, "2 eV": 14, "3 eV": 9.3, "5 eV": 11}, "plasmonic_quality_−ε1/ε2_at_633_nm": 0.12, "colour_CIELAB": {"L*": 75, "a*": 0, "b*": 7, "C*": 7}, "sunlight_absorbed_by_an_opaque_piece_percent": 45, "daylight_through_a_10_nm_film_percent": 34, "width_of_hyperbolic_range_eV": 0.0, "absorption_of_a_small_sphere_in_water_um2_per_um3": {"400 to 700 nm": 21, "700 to 1350 nm": 5.9}, "mean_interband_ε2_from_800_to_2500_nm": 39}, "ground_state": {"method": "r²SCAN", "program": "dft", "energy_above_hull_meV_per_atom": 11, "magnetic_order": "none"}, "notes_on_the_results": {"notes": ["The free electrons' plasma energy is 2.59 eV (3.1 along b, 2.5 at 20° from a and 2.0 at 39° from c). The plasmon is given for light polarised in the direction in which the crystal conducts best. That polarisation's ε₁ first rises through zero at 1.96 eV, but with an ε₂ of 13 that is too damped to count as a plasmon. The lowest zero that is sharp, or has little loss, is the plasmon at 14.17 eV.", "Up to 8 eV, the mean ε₂ of the transitions between bands has a local peak of 11 at 5.4 eV. For light polarised in the direction in which the crystal conducts best, the ε₂ of the transitions between bands is already over 1 at 0.3 eV, the lowest energy that is looked at, so no onset is given. A clear window, in which it stays under 1 just above the plasmon, is looked for only where the plasmon lies under 5 eV.", "At 633 nm, depending on the polarisation, the reflectance runs from 47 to 57%, a contrast of 10 points.", "The absorption of a small sphere of it in water has no strong, clear peak between 0.5 and 5 eV, but rises to 44 μm² per μm³ by 5 eV. The sphere's plasmon needs ε₁ near −3.5 and a small ε₂.", "From 1.96 eV to 3.09 eV, ε₁ is negative for one polarisation and positive for another, and that is the widest of several such stretches. But to count as hyperbolic it has to be larger in size than ε₂ in both, and no such range is 0.05 eV wide. Within that stretch it comes nearest at 2.36 eV, where ε is −5.3 + 11i nearly perpendicular to the bc plane and 1.7 + 11i along b."]}, "run_times": {"this_property": ["r²SCAN single point with independent-particle optics (14 atoms, 288 k-points, 144-point k-mesh for the optics, 199 bands, k·p interpolation between the k-points): 36 s on 16 vCPUs (AMD EPYC)."]}}